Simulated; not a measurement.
{"formula": "Ag2PdAlF6", "space_group": "P-1", "property": "effective masses", "method": {"name": "r²SCAN without spin–orbit coupling or phonons, as the bare bands' conductivity masses, averaged over each edge's carriers at 300 K", "program": "The DFT code and BoltzTraP2 26.3.1", "known_error": "We have no test on magnets or on bands as narrow as its holes', whose masses depend strongly on the functional, and whose real carriers often hop as small polarons."}, "notes": ["A carrier's mass is the harmonic mean over directions.", "The distance to the next band is the least at one k-point, among the states within 0.1 eV of the edge.", "The moments are held in their order, which a real crystal may have lost at 300 K. Another order, even of nearly the same energy, can halve or double a heavy mass.", "Values are capped at 50 mₑ. A heavier mass is only rough, and the interpolation's noise can make it far too light.", "The remaining notes are on the crystal's structure and ground state.", "r²SCAN can choose the wrong magnetic order, or give one to a crystal that really has none."], "caution": "Some of these results are doubtful; see the notes after them.", "values": {"electron_mass_mₑ": 0.92, "electron_masses_by_direction_mₑ": {"at 13° from the normal to the bc plane": 0.66, "at 7° from the normal to the ac plane": 0.81, "at 14° from c": 1.9}, "electron_density_of_states_mass_mₑ": 0.97, "effective_density_of_conduction_states_at_300_K_per_cm3": 2.4e+19, "distance_to_the_next_conduction_band_of_its_spin_eV": 0.4, "hole_mass_mₑ": 7.0, "hole_masses_by_direction_mₑ": {"at 5° from [01−1]": 3.1, "at 13° from the normal to the bc plane": 11, "at 14° from [011]": "over 50"}, "hole_density_of_states_mass_mₑ": 7.3, "effective_density_of_valence_states_at_300_K_per_cm3": 5e+20, "distance_to_the_next_valence_band_of_its_spin_eV": 0.12}, "structure": {"cell": {"a": 5.101, "b": 5.279, "c": 5.475, "alpha": 65.44, "beta": 73.57, "gamma": 88.71}, "sites": [["Ag", "2i", 0.1974, 0.8092, 0.4822], ["Pd", "1a", 0, 0, 0], ["Al", "1e", 0.5, 0.5, 0], ["F", "2i", 0.2471, 0.38, 0.8864], ["F", "2i", 0.2519, 0.4306, 0.3302], ["F", "2i", 0.4041, 0.8567, 0.8419]], "relaxed_in": "r²SCAN", "starting_structure": "a calculated one from the Alexandria database"}, "ground_state": {"method": "r²SCAN", "program": "dft", "energy_above_hull_meV_per_atom": 60, "magnetic_order": "antiferromagnetic"}, "notes_on_the_results": {"notes": ["Holes: 3.08 mₑ at 5° from [01−1], 11.0 at 13° from the normal to the bc plane and 65 at 14° from [011], with a harmonic mean of 6.96. Their density-of-states mass, with all bands and valleys, is 7.30 mₑ. At the edge's own wavevector, the next band of its spin lies 0.43 eV lower. Among the states within 0.1 eV of the edge, that vertical distance falls to about 0.12 eV.", "The gap of these bands, 1.37 eV, is well under HSE06's, 2.51, so their edges may be other states than the real ones, or have other shapes.", "The magnetic cell is twice as large as the crystal's primitive cell. That folds the bands, so the next band can be the same one, brought from another wavevector.", "The remaining notes are on the crystal's structure and ground state.", "Without a U, the gap in r²SCAN of a compound with moments on an open d shell can be several times too narrow."]}, "run_times": {"this_property": ["r²SCAN single point with band energies, 5 runs (20 atoms, 168 k-points, spin-polarised): from 46 s (bands at 99 k-points) to 79 s (bands at 320 k-points) on 16 vCPUs (AMD EPYC), summing to 5.2 min.", "BoltzTraP2, band interpolation and Boltzmann transport (20 atoms, 10 bands, 624 irreducible k-points): 11 s on 4 vCPUs (AMD EPYC).", "Together these used 84 vCPU-minutes."]}}